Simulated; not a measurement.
{"formula": "SrSiF", "space_group": "R-3m", "property": "relaxed structure and formation energy", "method": {"name": "r²SCAN", "program": "dft", "known_error": "On oxides and halides in our tests, it missed measured formation enthalpies by 0.07 eV per atom and volumes by 1% on average. Its competing phases and elements may have used any of our builds. Put on one zero, their energies agreed within 0.13 meV per atom in nine of ten, but about one magnetic run in fifty ended in another state."}, "notes": ["A learned potential took the relaxation's first steps, and DFT finished it. No distortion of lower symmetry was looked for, except any that an order of spins or orbitals brings, so the crystal may be unstable against one.", "The hull is built from a list of measured and predicted phases of these elements, in the same method. Most of those were relaxed by a learned potential and then loosely by DFT, which in a few left the potential's cell as it was.", "The formation energy is relative to fcc Sr (ferromagnetic in r²SCAN, unlike the real metal; the moments lower that metal by about 8 meV per Sr atom), diamond Si and F₂ molecules.", "Our list of phases has no other structure of this formula, so none was compared."], "caution": "Some of these results are doubtful; see the notes after them.", "values": {"formation_energy_eV_per_atom": -2.29, "energy_above_hull_meV_per_atom": 42, "cohesive_energy_eV_per_atom": 4.74, "band_gap_eV": 0.52, "gap_is_direct": false, "least_direct_gap_eV": 1.39, "density_g_per_cm3": 3.71, "volume_Å3_per_atom": 20.07, "magnetic_order": "none", "dimensions_of_bonding": 3, "is_polar": false, "nearest_neighbours_Å": {"Si–Si": 2.46, "Sr–F": 2.48}, "neighbours": {"Sr": "4 F (3 at 2.48 and 1 at 2.52 Å) and 3 Si at 3.19 Å [SrF₄, all to one side, with angles of 68 and 107°]", "Si": "3 Si at 2.46 Å and 3 Sr at 3.19 Å", "F": "4 Sr (3 at 2.48 and 1 at 2.52 Å) [FSr₄ tetrahedron]"}, "shortest_distances_of_other_pairs_Å": {"Sr–Sr": 4.0}, "lowest_mixture_of_other_formulas": [{"formula": "SrF2", "space_group": "Fm-3m", "share_of_atoms": 0.5, "formation_energy_eV_per_atom": -4.24, "structure_is_from": "the Materials Project"}, {"formula": "SrSi2", "space_group": "P4_132", "share_of_atoms": 0.5, "formation_energy_eV_per_atom": -0.424, "structure_is_from": "the Materials Project"}], "energy_above_that_mixture_meV_per_atom": 42}, "structure": {"cell": {"a": 3.997, "c": 26.11}, "sites": [["Sr", "6c", 0, 0, 0.1009], ["Si", "6c", 0, 0, 0.3498], ["F", "6c", 0, 0, 0.1975]], "relaxed_in": "r²SCAN", "before_relaxation": {"source": "a calculated one from the Alexandria database", "space_group": "R-3m", "cell": {"a": 4.018, "c": 26.355}, "sites": [["Sr", "6c", 0, 0, 0.1002], ["Si", "6c", 0, 0, 0.3499], ["F", "6c", 0, 0, 0.1981]]}}, "notes_on_the_results": {"notes": ["With a gap as narrow as this crystal's, r²SCAN can put the wrong valley lowest, as it does in Ge.", "Through its 4 F, Sr shares edges with 3 Sr, and corners with 6 Sr (Sr–F–Sr 107°). That count leaves out Si.", "No moments survive from a start with parallel spins.", "The band gap is indirect, from the zone-boundary point k = (0, 0, 1.5) to the zone-boundary point k = (0, 0.5, 1). The least direct gap lies at the zone-boundary point k = (0, 0, 1.5). Here k is in the reciprocal axes of the conventional cell.", "At its size, the gap in r²SCAN is typically 20 to 40% too narrow, by our tests, and can be under half the real one."]}, "run_times": {"relaxation_and_ground_state": ["The learned potential PET-MAD, first guess at the structure, which DFT may not use (6 atoms): 10 s on 4 vCPUs (AMD EPYC).", "r²SCAN single point, 2 runs (6 atoms): 6 s (392 k-points) and 7 s (100 k-points, spin-polarised) on 4 vCPUs (AMD EPYC).", "r²SCAN relaxation (6 atoms, 196 k-points, 9 steps): 13 s on 4 vCPUs (AMD EPYC).", "r²SCAN single point with band energies, 2 runs (6 atoms, 242 k-points): 7 s (bands at 38 k-points) and 12 s (bands at 104 k-points) on 4 vCPUs (AMD EPYC).", "Together these used 3.7 vCPU-minutes."]}}